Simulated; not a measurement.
{"material": "amorphous La₀.₇Si₀.₃O₁N₀.₄₃ on GaN", "family": "amorphous insulators on GaN and silicon carbide", "design": {"channel": "GaN", "host": "La", "guest": "Si", "share": 0.3, "nitrogen": 0.3}, "what": "one periodic stack of amorphous La₀.₇Si₀.₃O₁N₀.₄₃ and GaN(0001), with two interfaces", "formula": "Ga120La31H18N141O50Si13", "method": "Quenched from the melt with the learned potential PET-MAD, and partly relaxed in r²SCAN with the channel's inner planes held. The barriers use this stack's line-up, HSE06 edges for the channel, and dielectric-dependent PBE0 edges for the vibrating glass. The channel is two mirrored halves, whose backs are capped with hydrogen and face each other across a gap.", "check_against_measurements": {"summary": "Barriers for holes were compared with 18 photoemission values from three groups, mostly of simple oxides on GaN. A change of insulator within one group's values was 0.63 eV off, against 1.03 eV for predicting no change, but among the metal oxides alone it was hardly better than predicting no change. Barriers for electrons failed the same check (1.6 eV off, no better than no change), and oxynitrides, the interface's own dipole and the other properties are unchecked.", "properties": {"barrier for holes": {"bar": "missed, with an error in a change of 0.63 eV, where 0.5 was allowed and predicting no change gives 1.03", "least_change_taken_as_resolved": "0.65 eV"}}, "failed": {"barrier for electrons": "an error in a change of 1.63 eV, against a bar of 0.50 and 1.60 for predicting no change"}}, "known_limit": "Against 12 measured cases on GaN and SiC, ten of this method's conduction edges were within about 0.8 eV, as often high as low. MgO's was about 3 eV too low, and that of an oxide of Al and Ti 1.5 eV too high. So a change in the barrier for electrons between insulators was no better than predicting none.", "caveats": ["By our own rule, a cell is partly crystallised if its cations' strongest Bragg peak is over half a perfect crystal's. Glassy ones have 0.15 to 0.4 of it, and some lie between.", "The hybrid's gaps of these glasses can miss those of real films by about 2 eV either way. Silica's is 9.9 eV against a measured 8.9 (Afanas'ev and Stesmans, 2000), and MgO's barriers on GaN are 2.3 eV for holes and 0.1 for electrons, against a measured 1.2 and 2.8 (Supardan and colleagues, 2019)."], "against_photoemission": "This very pair wasn't compared. In the check's La₂O₃ on GaN, the barrier for holes is 0.97 eV below one group's measured value. Nitrogen moves the valence edge, and this design may miss by another amount.", "quench_ps": 13.8, "partly_crystallised": false, "strongest_bragg_peak_of_the_cations": 0.199, "barriers_ev": {"electrons": 2.11, "holes": -1.175}, "r2scan_gap_at_one_k_point_ev": 0.531, "largest_force_left_ev_angstrom": 0.353, "structure_from_learned_potential": {"lattice_angstrom": [[9.567, 5.524, 0.0], [-9.567, 5.524, 0.0], [0.0, 0.0, 48.368]], "sites_fractional": [["Ga", 0.9965, 0.4996, 0.5675], ["Ga", 0.1692, 0.8321, 0.5799], ["Ga", 0.9953, 0.0034, 0.5828], ["Ga", 0.1597, 0.3372, 0.5842], ["Ga", 0.3296, 0.6631, 0.5814], ["Ga", 0.3187, 0.1602, 0.5783], ["Ga", 0.5073, 0.5012, 0.5842], ["Ga", 0.6533, 0.8367, 0.5798], ["Ga", 0.4969, 0.0076, 0.5799], ["Ga", 0.6697, 0.3369, 0.5811], ["Ga", 0.8361, 0.6756, 0.579], ["Ga", 0.8315, 0.1655, 0.5722], ["N", 0.1662, 0.6644, 0.5654], ["N", 0.329, 0.9991, 0.5655], ["N", 0.1557, 0.1711, 0.5672], ["N", 0.3368, 0.4981, 0.5695], ["N", 0.4873, 0.8349, 0.5662], ["N", 0.4985, 0.3305, 0.5689], ["N", 0.6653, 0.6713, 0.568], ["N", 0.8278, 0.997, 0.5666], ["N", 0.6678, 0.1723, 0.5668], ["N", 0.8296, 0.5036, 0.5658], ["N", 0.0035, 0.8397, 0.5678], ["N", 0.9968, 0.3321, 0.5644], ["Ga", 0.1714, 0.6708, 0.5248], ["Ga", 0.333, 1.0, 0.5258], ["Ga", 0.1644, 0.1672, 0.5269], ["Ga", 0.3343, 0.4993, 0.528], ["Ga", 0.4981, 0.8334, 0.5263], ["Ga", 0.4989, 0.3334, 0.5272], ["Ga", 0.6649, 0.6666, 0.5269], ["Ga", 0.8332, 0.997, 0.5256], ["Ga", 0.6646, 0.167, 0.5254], ["Ga", 0.8291, 0.5003, 0.5246], ["Ga", 0.0013, 0.8352, 0.5268], ["Ga", 0.0019, 0.3313, 0.5237], ["N", 0.0, 0.5, 0.5132], ["N", 0.1667, 0.8333, 0.5132], ["N", 0.0, 0.0, 0.5132], ["N", 0.1667, 0.3333, 0.5132], ["N", 0.3333, 0.6667, 0.5132], ["N", 0.3333, 0.1667, 0.5132], ["N", 0.5, 0.5, 0.5132], ["N", 0.6667, 0.8333, 0.5132], ["N", 0.5, 0.0, 0.5132], ["N", 0.6667, 0.3333, 0.5132], ["N", 0.8333, 0.6667, 0.5132], ["N", 0.8333, 0.1667, 0.5132], ["Ga", 0.0, 0.5, 0.4727], ["Ga", 0.1667, 0.8333, 0.4727], ["Ga", 0.0, 0.0, 0.4727], ["Ga", 0.1667, 0.3333, 0.4727], ["Ga", 0.3333, 0.6667, 0.4727], ["Ga", 0.3333, 0.1667, 0.4727], ["Ga", 0.5, 0.5, 0.4727], ["Ga", 0.6667, 0.8333, 0.4727], ["Ga", 0.5, 0.0, 0.4727], ["Ga", 0.6667, 0.3333, 0.4727], ["Ga", 0.8333, 0.6667, 0.4727], ["Ga", 0.8333, 0.1667, 0.4727], ["N", 0.1667, 0.6667, 0.4595], ["N", 0.3333, 1.0, 0.4595], ["N", 0.1667, 0.1667, 0.4595], ["N", 0.3333, 0.5, 0.4595], ["N", 0.5, 0.8333, 0.4595], ["N", 0.5, 0.3333, 0.4595], ["N", 0.6667, 0.6667, 0.4595], ["N", 0.8333, 1.0, 0.4595], ["N", 0.6667, 0.1667, 0.4595], ["N", 0.8333, 0.5, 0.4595], ["N", 0.0, 0.8333, 0.4595], ["N", 1.0, 0.3333, 0.4595], ["Ga", 0.1667, 0.6667, 0.419], ["Ga", 0.3333, 1.0, 0.419], ["Ga", 0.1667, 0.1667, 0.419], ["Ga", 0.3333, 0.5, 0.419], ["Ga", 0.5, 0.8333, 0.419], ["Ga", 0.5, 0.3333, 0.419], ["Ga", 0.6667, 0.6667, 0.419], ["Ga", 0.8333, 1.0, 0.419], ["Ga", 0.6667, 0.1667, 0.419], ["Ga", 0.8333, 0.5, 0.419], ["Ga", 0.0, 0.8333, 0.419], ["Ga", 1.0, 0.3333, 0.419], ["N", 0.0, 0.5, 0.4058], ["N", 0.1667, 0.8333, 0.4058], ["N", 0.0, 0.0, 0.4058], ["N", 0.1667, 0.3333, 0.4058], ["N", 0.3333, 0.6667, 0.4058], ["N", 0.3333, 0.1667, 0.4058], ["N", 0.5, 0.5, 0.4058], ["N", 0.6667, 0.8333, 0.4058], ["N", 0.5, 0.0, 0.4058], ["N", 0.6667, 0.3333, 0.4058], ["N", 0.8333, 0.6667, 0.4058], ["N", 0.8333, 0.1667, 0.4058], ["Ga", 0.0, 0.5, 0.3653], ["Ga", 0.1667, 0.8333, 0.3653], ["Ga", 0.0, 0.0, 0.3653], ["Ga", 0.1667, 0.3333, 0.3653], ["Ga", 0.3333, 0.6667, 0.3653], ["Ga", 0.3333, 0.1667, 0.3653], ["Ga", 0.5, 0.5, 0.3653], ["Ga", 0.6667, 0.8333, 0.3653], ["Ga", 0.5, 0.0, 0.3653], ["Ga", 0.6667, 0.3333, 0.3653], ["Ga", 0.8333, 0.6667, 0.3653], ["Ga", 0.8333, 0.1667, 0.3653], ["N", 0.1667, 0.6667, 0.3521], ["N", 0.3333, 1.0, 0.3521], ["N", 0.1667, 0.1667, 0.3521], ["N", 0.3333, 0.5, 0.3521], ["N", 0.5, 0.8333, 0.3521], ["N", 0.5, 0.3333, 0.3521], ["N", 0.6667, 0.6667, 0.3521], ["N", 0.8333, 1.0, 0.3521], ["N", 0.6667, 0.1667, 0.3521], ["N", 0.8333, 0.5, 0.3521], ["N", 0.0, 0.8333, 0.3521], ["N", 1.0, 0.3333, 0.3521], ["H", 0.3333, 1.0, 0.331], ["H", 0.1667, 0.1667, 0.331], ["H", 0.3333, 0.5, 0.331], ["H", 0.5, 0.8333, 0.331], ["H", 0.6667, 0.6667, 0.331], ["H", 0.6667, 0.1667, 0.331], ["H", 0.8333, 0.5, 0.331], ["H", 0.0, 0.8333, 0.331], ["H", 1.0, 0.3333, 0.331], ["Ga", 0.0016, 0.497, 0.0011], ["Ga", 0.1706, 0.8272, 0.0006], ["Ga", 0.9967, 0.996, 0.0009], ["Ga", 0.1668, 0.3257, 0.0006], ["Ga", 0.3339, 0.6611, 0.0031], ["Ga", 0.3321, 0.1592, 0.0017], ["Ga", 0.4914, 0.4914, 0.0005], ["Ga", 0.6684, 0.8275, 0.9954], ["Ga", 0.5067, 0.9962, 0.9959], ["Ga", 0.6668, 0.3341, 0.9996], ["Ga", 0.8353, 0.6631, 0.0087], ["Ga", 0.8317, 0.1595, 0.0016], ["N", 0.1652, 0.6618, 0.0149], ["N", 0.3383, 0.9938, 0.0121], ["N", 0.1652, 0.1603, 0.0144], ["N", 0.3291, 0.4918, 0.0147], ["N", 0.5039, 0.8294, 0.0121], ["N", 0.4985, 0.3285, 0.013], ["N", 0.6653, 0.661, 0.0121], ["N", 0.8304, 0.992, 0.0136], ["N", 0.6662, 0.1666, 0.0126], ["N", 0.8359, 0.4962, 0.0145], ["N", 0.0039, 0.8313, 0.0129], ["N", 0.0004, 0.3291, 0.0124], ["Ga", 0.1665, 0.6662, 0.0546], ["Ga", 0.3354, 0.9992, 0.0532], ["Ga", 0.1668, 0.1664, 0.0543], ["Ga", 0.3324, 0.4986, 0.0546], ["Ga", 0.5017, 0.8344, 0.0528], ["Ga", 0.5, 0.3328, 0.0537], ["Ga", 0.664, 0.6671, 0.0541], ["Ga", 0.8323, 0.9983, 0.0537], ["Ga", 0.6656, 0.1659, 0.0532], ["Ga", 0.8335, 0.4971, 0.0552], ["Ga", 0.003, 0.8357, 0.0548], ["Ga", 0.0003, 0.3325, 0.0537], ["N", 0.0, 0.5, 0.0669], ["N", 0.1667, 0.8333, 0.0669], ["N", 0.0, 0.0, 0.0669], ["N", 0.1667, 0.3333, 0.0669], ["N", 0.3333, 0.6667, 0.0669], ["N", 0.3333, 0.1667, 0.0669], ["N", 0.5, 0.5, 0.0669], ["N", 0.6667, 0.8333, 0.0669], ["N", 0.5, 0.0, 0.0669], ["N", 0.6667, 0.3333, 0.0669], ["N", 0.8333, 0.6667, 0.0669], ["N", 0.8333, 0.1667, 0.0669], ["Ga", 0.0, 0.5, 0.1074], ["Ga", 0.1667, 0.8333, 0.1074], ["Ga", 0.0, 0.0, 0.1074], ["Ga", 0.1667, 0.3333, 0.1074], ["Ga", 0.3333, 0.6667, 0.1074], ["Ga", 0.3333, 0.1667, 0.1074], ["Ga", 0.5, 0.5, 0.1074], ["Ga", 0.6667, 0.8333, 0.1074], ["Ga", 0.5, 0.0, 0.1074], ["Ga", 0.6667, 0.3333, 0.1074], ["Ga", 0.8333, 0.6667, 0.1074], ["Ga", 0.8333, 0.1667, 0.1074], ["N", 0.1667, 0.6667, 0.1206], ["N", 0.3333, 1.0, 0.1206], ["N", 0.1667, 0.1667, 0.1206], ["N", 0.3333, 0.5, 0.1206], ["N", 0.5, 0.8333, 0.1206], ["N", 0.5, 0.3333, 0.1206], ["N", 0.6667, 0.6667, 0.1206], ["N", 0.8333, 1.0, 0.1206], ["N", 0.6667, 0.1667, 0.1206], ["N", 0.8333, 0.5, 0.1206], ["N", 0.0, 0.8333, 0.1206], ["N", 1.0, 0.3333, 0.1206], ["Ga", 0.1667, 0.6667, 0.1611], ["Ga", 0.3333, 1.0, 0.1611], ["Ga", 0.1667, 0.1667, 0.1611], ["Ga", 0.3333, 0.5, 0.1611], ["Ga", 0.5, 0.8333, 0.1611], ["Ga", 0.5, 0.3333, 0.1611], ["Ga", 0.6667, 0.6667, 0.1611], ["Ga", 0.8333, 1.0, 0.1611], ["Ga", 0.6667, 0.1667, 0.1611], ["Ga", 0.8333, 0.5, 0.1611], ["Ga", 0.0, 0.8333, 0.1611], ["Ga", 1.0, 0.3333, 0.1611], ["N", 0.0, 0.5, 0.1743], ["N", 0.1667, 0.8333, 0.1743], ["N", 0.0, 0.0, 0.1743], ["N", 0.1667, 0.3333, 0.1743], ["N", 0.3333, 0.6667, 0.1743], ["N", 0.3333, 0.1667, 0.1743], ["N", 0.5, 0.5, 0.1743], ["N", 0.6667, 0.8333, 0.1743], ["N", 0.5, 0.0, 0.1743], ["N", 0.6667, 0.3333, 0.1743], ["N", 0.8333, 0.6667, 0.1743], ["N", 0.8333, 0.1667, 0.1743], ["Ga", 0.0, 0.5, 0.2148], ["Ga", 0.1667, 0.8333, 0.2148], ["Ga", 0.0, 0.0, 0.2148], ["Ga", 0.1667, 0.3333, 0.2148], ["Ga", 0.3333, 0.6667, 0.2148], ["Ga", 0.3333, 0.1667, 0.2148], ["Ga", 0.5, 0.5, 0.2148], ["Ga", 0.6667, 0.8333, 0.2148], ["Ga", 0.5, 0.0, 0.2148], ["Ga", 0.6667, 0.3333, 0.2148], ["Ga", 0.8333, 0.6667, 0.2148], ["Ga", 0.8333, 0.1667, 0.2148], ["N", 0.1667, 0.6667, 0.228], ["N", 0.3333, 1.0, 0.228], ["N", 0.1667, 0.1667, 0.228], ["N", 0.3333, 0.5, 0.228], ["N", 0.5, 0.8333, 0.228], ["N", 0.5, 0.3333, 0.228], ["N", 0.6667, 0.6667, 0.228], ["N", 0.8333, 1.0, 0.228], ["N", 0.6667, 0.1667, 0.228], ["N", 0.8333, 0.5, 0.228], ["N", 0.0, 0.8333, 0.228], ["N", 1.0, 0.3333, 0.228], ["H", 0.3333, 1.0, 0.2491], ["H", 0.1667, 0.1667, 0.2491], ["H", 0.3333, 0.5, 0.2491], ["H", 0.5, 0.8333, 0.2491], ["H", 0.6667, 0.6667, 0.2491], ["H", 0.6667, 0.1667, 0.2491], ["H", 0.8333, 0.5, 0.2491], ["H", 0.0, 0.8333, 0.2491], ["H", 1.0, 0.3333, 0.2491], ["N", 0.7672, 0.0118, 0.672], ["Si", 0.7924, 0.3469, 0.7672], ["La", 0.2596, 0.1425, 0.7085], ["O", 0.0145, 0.0824, 0.8708], ["La", 0.3458, 0.9831, 0.9299], ["O", 0.2391, 0.9115, 0.772], ["N", 0.6177, 0.6087, 0.7824], ["La", 0.9021, 0.8998, 0.8338], ["O", 0.7141, 0.3811, 0.6201], ["O", 0.2589, 0.3016, 0.8338], ["Si", 0.1624, 0.141, 0.9519], ["O", 0.4448, 0.278, 0.7362], ["O", 0.3042, 0.6476, 0.6196], ["O", 0.4696, 0.7058, 0.6692], ["La", 0.6432, 0.2518, 0.8272], ["O", 0.1773, 0.2691, 0.78], ["O", 0.4334, 0.2032, 0.911], ["N", 0.0613, 0.0242, 0.7333], ["O", 0.6806, 0.5437, 0.8344], ["La", 0.8471, 0.9406, 0.7129], ["La", 0.7177, 0.8056, 0.6491], ["O", 0.9575, 0.3693, 0.67], ["N", 0.2115, 0.6477, 0.9188], ["N", 0.5016, 0.4859, 0.9013], ["La", 0.4576, 0.7648, 0.7176], ["O", 0.0182, 0.0068, 0.9627], ["La", 0.5877, 0.9127, 0.8777], ["O", 0.7353, 0.0407, 0.9164], ["O", 0.6957, 0.4051, 0.9034], ["La", 0.9169, 0.154, 0.7689], ["O", 0.0113, 0.5125, 0.9616], ["Si", 0.9042, 0.6742, 0.6839], ["O", 0.2528, 0.5916, 0.8018], ["N", 0.7444, 0.3341, 0.733], ["La", 0.3435, 0.4839, 0.6482], ["N", 0.5384, 0.0024, 0.9565], ["La", 0.6804, 0.5808, 0.9404], ["O", 0.8666, 0.7075, 0.9126], ["O", 0.7537, 0.5432, 0.6657], ["La", 0.458, 0.5167, 0.8514], ["N", 0.1102, 0.3608, 0.6201], ["O", 0.7527, 0.8414, 0.8735], ["N", 0.2147, 0.8246, 0.8249], ["La", 0.1086, 0.9178, 0.6448], ["O", 0.5295, 0.0019, 0.7178], ["La", 0.5015, 0.1092, 0.7576], ["O", 0.3333, 0.019, 0.6685], ["N", 0.5001, 0.7743, 0.7673], ["La", 0.4331, 0.8278, 0.8092], ["O", 0.8011, 0.8978, 0.7712], ["Si", 0.1654, 0.6447, 0.9516], ["Si", 0.6452, 0.7563, 0.764], ["La", 0.8054, 0.3119, 0.9341], ["O", 0.0378, 0.6667, 0.6703], ["O", 0.8419, 0.6599, 0.6176], ["O", 0.6138, 0.8598, 0.6153], ["Si", 0.1575, 0.1936, 0.8099], ["O", 0.9083, 0.1987, 0.7212], ["O", 0.1744, 0.7955, 0.6169], ["La", 0.0063, 0.1826, 0.6535], ["O", 0.177, 0.7922, 0.9623], ["O", 0.473, 0.5002, 0.9631], ["La", 0.3275, 0.5056, 0.7697], ["O", 0.2442, 0.5501, 0.7282], ["O", 0.6986, 0.3916, 0.9629], ["O", 0.2855, 0.62, 0.9664], ["N", 0.5494, 0.5003, 0.6243], ["N", 0.2477, 0.256, 0.6681], ["La", 0.8605, 0.5878, 0.8731], ["La", 0.2482, 0.1207, 0.8709], ["O", 0.8912, 0.4152, 0.8399], ["Si", 0.1297, 0.5523, 0.8912], ["O", 0.957, 0.9859, 0.6203], ["O", 0.0493, 0.8432, 0.8647], ["O", 0.1695, 0.2881, 0.9616], ["Si", 0.2618, 0.9727, 0.805], ["O", 0.5046, 0.0614, 0.6164], ["La", 0.9626, 0.2556, 0.8583], ["O", 0.9692, 0.4244, 0.7673], ["La", 0.3162, 0.479, 0.9295], ["O", 0.4873, 0.7354, 0.8461], ["La", 0.0334, 0.5246, 0.6339], ["N", 0.9153, 0.8278, 0.6769], ["O", 0.118, 0.6504, 0.8663], ["La", 0.4236, 0.8625, 0.6423], ["N", 0.9047, 0.7151, 0.8035], ["Si", 0.5305, 0.349, 0.8953], ["O", 0.497, 0.3069, 0.8625], ["N", 0.6919, 0.843, 0.9562], ["La", 0.9034, 0.934, 0.911], ["La", 0.0089, 0.8389, 0.7603], ["O", 0.1566, 0.1242, 0.9187], ["O", 0.7174, 0.1055, 0.8528], ["La", 0.0386, 0.5804, 0.8091], ["La", 0.7212, 0.1746, 0.6948], ["O", 0.8981, 0.6326, 0.7165], ["O", 0.2029, 0.464, 0.8805], ["N", 0.7322, 0.4388, 0.7856], ["N", 0.7247, 0.1853, 0.782], ["Si", 0.7353, 0.5812, 0.8015], ["O", 0.9904, 0.1497, 0.8168], ["N", 0.6483, 0.7195, 0.7289], ["O", 0.9639, 0.4344, 0.8968], ["N", 0.3217, 0.9387, 0.88], ["La", 0.4466, 0.2136, 0.642], ["La", 0.0107, 0.4633, 0.7171], ["Si", 0.1907, 0.8252, 0.8597], ["O", 0.2696, 0.1181, 0.6146], ["O", 0.8199, 0.141, 0.9634], ["O", 0.2965, 0.1323, 0.9638], ["Si", 0.7106, 0.5214, 0.632], ["La", 0.6496, 0.4903, 0.7375], ["N", 0.1514, 0.0371, 0.8115], ["Si", 0.6856, 0.9914, 0.9491], ["N", 0.4381, 0.076, 0.8068]]}, "structure_after_r2scan": {"lattice_angstrom": [[9.567, 5.524, 0.0], [-9.567, 5.524, 0.0], [0.0, 0.0, 48.368]], "sites_fractional": [["Ga", 0.9978, 0.4994, 0.5687], ["Ga", 0.1698, 0.834, 0.58], ["Ga", 0.9974, 0.006, 0.583], ["Ga", 0.1615, 0.3383, 0.5843], ["Ga", 0.3307, 0.6651, 0.582], ["Ga", 0.3224, 0.1631, 0.5797], ["Ga", 0.5079, 0.5031, 0.5845], ["Ga", 0.6543, 0.8385, 0.5796], ["Ga", 0.499, 0.0102, 0.5806], ["Ga", 0.6687, 0.3367, 0.5824], ["Ga", 0.8369, 0.6773, 0.579], ["Ga", 0.8342, 0.1676, 0.5745], ["N", 0.1665, 0.6655, 0.5655], ["N", 0.3302, 0.0017, 0.5658], ["N", 0.1591, 0.1721, 0.5673], ["N", 0.3384, 0.5007, 0.5693], ["N", 0.4874, 0.8368, 0.566], ["N", 0.5005, 0.3327, 0.5688], ["N", 0.6663, 0.6729, 0.5676], ["N", 0.8295, 0.9995, 0.5665], ["N", 0.6707, 0.1747, 0.567], ["N", 0.8306, 0.504, 0.5662], ["N", 0.0041, 0.8411, 0.5675], ["N", 0.9978, 0.3325, 0.5641], ["Ga", 0.1711, 0.6704, 0.5253], ["Ga", 0.3332, 0.0006, 0.5264], ["Ga", 0.165, 0.1674, 0.5274], ["Ga", 0.3346, 0.4997, 0.5284], ["Ga", 0.4976, 0.8336, 0.5266], ["Ga", 0.4992, 0.3335, 0.5278], ["Ga", 0.6649, 0.6667, 0.5272], ["Ga", 0.8335, 0.9981, 0.5261], ["Ga", 0.6656, 0.1675, 0.5262], ["Ga", 0.8293, 0.5002, 0.5253], ["Ga", 0.0014, 0.8356, 0.5271], ["Ga", 0.0014, 0.3311, 0.5242], ["N", 0.0, 0.5, 0.5132], ["N", 0.1667, 0.8333, 0.5132], ["N", 0.0, 0.0, 0.5132], ["N", 0.1667, 0.3333, 0.5132], ["N", 0.3333, 0.6667, 0.5132], ["N", 0.3333, 0.1667, 0.5132], ["N", 0.5, 0.5, 0.5132], ["N", 0.6667, 0.8333, 0.5132], ["N", 0.5, 0.0, 0.5132], ["N", 0.6667, 0.3333, 0.5132], ["N", 0.8333, 0.6667, 0.5132], ["N", 0.8333, 0.1667, 0.5132], ["Ga", 0.0, 0.5, 0.4727], ["Ga", 0.1667, 0.8333, 0.4727], ["Ga", 0.0, 0.0, 0.4727], ["Ga", 0.1667, 0.3333, 0.4727], ["Ga", 0.3333, 0.6667, 0.4727], ["Ga", 0.3333, 0.1667, 0.4727], ["Ga", 0.5, 0.5, 0.4727], ["Ga", 0.6667, 0.8333, 0.4727], ["Ga", 0.5, 0.0, 0.4727], ["Ga", 0.6667, 0.3333, 0.4727], ["Ga", 0.8333, 0.6667, 0.4727], ["Ga", 0.8333, 0.1667, 0.4727], ["N", 0.1667, 0.6667, 0.4595], ["N", 0.3333, 1.0, 0.4595], ["N", 0.1667, 0.1667, 0.4595], ["N", 0.3333, 0.5, 0.4595], ["N", 0.5, 0.8333, 0.4595], ["N", 0.5, 0.3333, 0.4595], ["N", 0.6667, 0.6667, 0.4595], ["N", 0.8333, 1.0, 0.4595], ["N", 0.6667, 0.1667, 0.4595], ["N", 0.8333, 0.5, 0.4595], ["N", 0.0, 0.8333, 0.4595], ["N", 1.0, 0.3333, 0.4595], ["Ga", 0.1667, 0.6667, 0.419], ["Ga", 0.3333, 1.0, 0.419], ["Ga", 0.1667, 0.1667, 0.419], ["Ga", 0.3333, 0.5, 0.419], ["Ga", 0.5, 0.8333, 0.419], ["Ga", 0.5, 0.3333, 0.419], ["Ga", 0.6667, 0.6667, 0.419], ["Ga", 0.8333, 1.0, 0.419], ["Ga", 0.6667, 0.1667, 0.419], ["Ga", 0.8333, 0.5, 0.419], ["Ga", 0.0, 0.8333, 0.419], ["Ga", 1.0, 0.3333, 0.419], ["N", 0.0, 0.5, 0.4058], ["N", 0.1667, 0.8333, 0.4058], ["N", 0.0, 0.0, 0.4058], ["N", 0.1667, 0.3333, 0.4058], ["N", 0.3333, 0.6667, 0.4058], ["N", 0.3333, 0.1667, 0.4058], ["N", 0.5, 0.5, 0.4058], ["N", 0.6667, 0.8333, 0.4058], ["N", 0.5, 0.0, 0.4058], ["N", 0.6667, 0.3333, 0.4058], ["N", 0.8333, 0.6667, 0.4058], ["N", 0.8333, 0.1667, 0.4058], ["Ga", 0.0, 0.5, 0.3653], ["Ga", 0.1667, 0.8333, 0.3653], ["Ga", 0.0, 0.0, 0.3653], ["Ga", 0.1667, 0.3333, 0.3653], ["Ga", 0.3333, 0.6667, 0.3653], ["Ga", 0.3333, 0.1667, 0.3653], ["Ga", 0.5, 0.5, 0.3653], ["Ga", 0.6667, 0.8333, 0.3653], ["Ga", 0.5, 0.0, 0.3653], ["Ga", 0.6667, 0.3333, 0.3653], ["Ga", 0.8333, 0.6667, 0.3653], ["Ga", 0.8333, 0.1667, 0.3653], ["N", 0.1667, 0.6667, 0.3521], ["N", 0.3333, 1.0, 0.3521], ["N", 0.1667, 0.1667, 0.3521], ["N", 0.3333, 0.5, 0.3521], ["N", 0.5, 0.8333, 0.3521], ["N", 0.5, 0.3333, 0.3521], ["N", 0.6667, 0.6667, 0.3521], ["N", 0.8333, 1.0, 0.3521], ["N", 0.6667, 0.1667, 0.3521], ["N", 0.8333, 0.5, 0.3521], ["N", 0.0, 0.8333, 0.3521], ["N", 1.0, 0.3333, 0.3521], ["H", 0.3333, 1.0, 0.331], ["H", 0.1667, 0.1667, 0.331], ["H", 0.3333, 0.5, 0.331], ["H", 0.5, 0.8333, 0.331], ["H", 0.6667, 0.6667, 0.331], ["H", 0.6667, 0.1667, 0.331], ["H", 0.8333, 0.5, 0.331], ["H", 0.0, 0.8333, 0.331], ["H", 1.0, 0.3333, 0.331], ["Ga", 0.003, 0.5, 0.0003], ["Ga", 0.1724, 0.8296, 0.0001], ["Ga", 0.9993, 0.9998, 0.9999], ["Ga", 0.1691, 0.3292, 0.0005], ["Ga", 0.3346, 0.6628, 0.0027], ["Ga", 0.3349, 0.1623, 0.0013], ["Ga", 0.4941, 0.4956, 0.9997], ["Ga", 0.6703, 0.8314, 0.9952], ["Ga", 0.5067, 0.998, 0.9958], ["Ga", 0.6691, 0.3373, 0.9984], ["Ga", 0.8365, 0.6644, 0.0077], ["Ga", 0.8331, 0.1644, 0.0004], ["N", 0.1664, 0.6644, 0.015], ["N", 0.3389, 0.9964, 0.0124], ["N", 0.1674, 0.1629, 0.0143], ["N", 0.3314, 0.4943, 0.0147], ["N", 0.5046, 0.831, 0.0124], ["N", 0.5008, 0.3321, 0.0128], ["N", 0.6676, 0.6645, 0.0123], ["N", 0.834, 0.9974, 0.0132], ["N", 0.6674, 0.1697, 0.0126], ["N", 0.8373, 0.4983, 0.0145], ["N", 0.0048, 0.834, 0.0125], ["N", 0.0024, 0.3321, 0.0124], ["Ga", 0.1664, 0.6663, 0.0543], ["Ga", 0.3355, 0.9995, 0.0529], ["Ga", 0.1668, 0.1666, 0.0539], ["Ga", 0.3326, 0.4989, 0.0542], ["Ga", 0.5015, 0.8345, 0.0526], ["Ga", 0.5004, 0.3333, 0.0532], ["Ga", 0.6644, 0.6674, 0.0536], ["Ga", 0.8327, 0.9992, 0.0531], ["Ga", 0.6658, 0.1665, 0.0527], ["Ga", 0.8336, 0.4973, 0.0547], ["Ga", 0.003, 0.8359, 0.0541], ["Ga", 0.0003, 0.3328, 0.0532], ["N", 0.0, 0.5, 0.0669], ["N", 0.1667, 0.8333, 0.0669], ["N", 0.0, 0.0, 0.0669], ["N", 0.1667, 0.3333, 0.0669], ["N", 0.3333, 0.6667, 0.0669], ["N", 0.3333, 0.1667, 0.0669], ["N", 0.5, 0.5, 0.0669], ["N", 0.6667, 0.8333, 0.0669], ["N", 0.5, 0.0, 0.0669], ["N", 0.6667, 0.3333, 0.0669], ["N", 0.8333, 0.6667, 0.0669], ["N", 0.8333, 0.1667, 0.0669], ["Ga", 0.0, 0.5, 0.1074], ["Ga", 0.1667, 0.8333, 0.1074], ["Ga", 0.0, 0.0, 0.1074], ["Ga", 0.1667, 0.3333, 0.1074], ["Ga", 0.3333, 0.6667, 0.1074], ["Ga", 0.3333, 0.1667, 0.1074], ["Ga", 0.5, 0.5, 0.1074], ["Ga", 0.6667, 0.8333, 0.1074], ["Ga", 0.5, 0.0, 0.1074], ["Ga", 0.6667, 0.3333, 0.1074], ["Ga", 0.8333, 0.6667, 0.1074], ["Ga", 0.8333, 0.1667, 0.1074], ["N", 0.1667, 0.6667, 0.1206], ["N", 0.3333, 1.0, 0.1206], ["N", 0.1667, 0.1667, 0.1206], ["N", 0.3333, 0.5, 0.1206], ["N", 0.5, 0.8333, 0.1206], ["N", 0.5, 0.3333, 0.1206], ["N", 0.6667, 0.6667, 0.1206], ["N", 0.8333, 1.0, 0.1206], ["N", 0.6667, 0.1667, 0.1206], ["N", 0.8333, 0.5, 0.1206], ["N", 0.0, 0.8333, 0.1206], ["N", 1.0, 0.3333, 0.1206], ["Ga", 0.1667, 0.6667, 0.1611], ["Ga", 0.3333, 1.0, 0.1611], ["Ga", 0.1667, 0.1667, 0.1611], ["Ga", 0.3333, 0.5, 0.1611], ["Ga", 0.5, 0.8333, 0.1611], ["Ga", 0.5, 0.3333, 0.1611], ["Ga", 0.6667, 0.6667, 0.1611], ["Ga", 0.8333, 1.0, 0.1611], ["Ga", 0.6667, 0.1667, 0.1611], ["Ga", 0.8333, 0.5, 0.1611], ["Ga", 0.0, 0.8333, 0.1611], ["Ga", 1.0, 0.3333, 0.1611], ["N", 0.0, 0.5, 0.1743], ["N", 0.1667, 0.8333, 0.1743], ["N", 0.0, 0.0, 0.1743], ["N", 0.1667, 0.3333, 0.1743], ["N", 0.3333, 0.6667, 0.1743], ["N", 0.3333, 0.1667, 0.1743], ["N", 0.5, 0.5, 0.1743], ["N", 0.6667, 0.8333, 0.1743], ["N", 0.5, 0.0, 0.1743], ["N", 0.6667, 0.3333, 0.1743], ["N", 0.8333, 0.6667, 0.1743], ["N", 0.8333, 0.1667, 0.1743], ["Ga", 0.0, 0.5, 0.2148], ["Ga", 0.1667, 0.8333, 0.2148], ["Ga", 0.0, 0.0, 0.2148], ["Ga", 0.1667, 0.3333, 0.2148], ["Ga", 0.3333, 0.6667, 0.2148], ["Ga", 0.3333, 0.1667, 0.2148], ["Ga", 0.5, 0.5, 0.2148], ["Ga", 0.6667, 0.8333, 0.2148], ["Ga", 0.5, 0.0, 0.2148], ["Ga", 0.6667, 0.3333, 0.2148], ["Ga", 0.8333, 0.6667, 0.2148], ["Ga", 0.8333, 0.1667, 0.2148], ["N", 0.1667, 0.6667, 0.228], ["N", 0.3333, 1.0, 0.228], ["N", 0.1667, 0.1667, 0.228], ["N", 0.3333, 0.5, 0.228], ["N", 0.5, 0.8333, 0.228], ["N", 0.5, 0.3333, 0.228], ["N", 0.6667, 0.6667, 0.228], ["N", 0.8333, 1.0, 0.228], ["N", 0.6667, 0.1667, 0.228], ["N", 0.8333, 0.5, 0.228], ["N", 0.0, 0.8333, 0.228], ["N", 1.0, 0.3333, 0.228], ["H", 0.3333, 1.0, 0.2491], ["H", 0.1667, 0.1667, 0.2491], ["H", 0.3333, 0.5, 0.2491], ["H", 0.5, 0.8333, 0.2491], ["H", 0.6667, 0.6667, 0.2491], ["H", 0.6667, 0.1667, 0.2491], ["H", 0.8333, 0.5, 0.2491], ["H", 0.0, 0.8333, 0.2491], ["H", 1.0, 0.3333, 0.2491], ["N", 0.7757, 0.0306, 0.6695], ["Si", 0.8135, 0.3808, 0.767], ["La", 0.2511, 0.1581, 0.7148], ["O", 0.0001, 0.0937, 0.8699], ["La", 0.3532, 0.9871, 0.9278], ["O", 0.2146, 0.8949, 0.7752], ["N", 0.619, 0.6259, 0.7846], ["La", 0.8483, 0.9233, 0.831], ["O", 0.7143, 0.3877, 0.6209], ["O", 0.252, 0.3153, 0.832], ["Si", 0.1745, 0.1514, 0.9513], ["O", 0.4539, 0.2913, 0.7369], ["O", 0.3065, 0.6528, 0.6199], ["O", 0.4765, 0.7166, 0.6697], ["La", 0.6494, 0.2693, 0.8281], ["O", 0.1867, 0.2822, 0.7772], ["O", 0.5114, 0.2199, 0.9149], ["N", 0.0467, 0.0304, 0.7386], ["O", 0.6499, 0.5049, 0.8324], ["La", 0.8491, 0.9525, 0.7122], ["La", 0.7265, 0.8232, 0.6485], ["O", 0.9835, 0.3922, 0.6699], ["N", 0.2122, 0.6524, 0.919], ["N", 0.4923, 0.4742, 0.9017], ["La", 0.4661, 0.7819, 0.7183], ["O", 0.0295, 0.0167, 0.9619], ["La", 0.5867, 0.9253, 0.8776], ["O", 0.7305, 0.0427, 0.9164], ["O", 0.7157, 0.4413, 0.8967], ["La", 0.9228, 0.1775, 0.7667], ["O", 0.011, 0.5196, 0.9618], ["Si", 0.9035, 0.6873, 0.6836], ["O", 0.2578, 0.6075, 0.8074], ["N", 0.7571, 0.3548, 0.7331], ["La", 0.3489, 0.4948, 0.6498], ["N", 0.5356, 0.0015, 0.9572], ["La", 0.6818, 0.5859, 0.9382], ["O", 0.8823, 0.7325, 0.917], ["O", 0.7531, 0.5568, 0.6655], ["La", 0.4551, 0.5244, 0.8509], ["N", 0.1059, 0.3612, 0.6192], ["O", 0.777, 0.8133, 0.874], ["N", 0.2229, 0.8482, 0.8284], ["La", 0.1154, 0.9253, 0.6455], ["O", 0.5544, 0.0207, 0.7185], ["La", 0.5219, 0.1316, 0.7577], ["O", 0.3404, 0.0123, 0.6674], ["N", 0.4932, 0.7861, 0.7687], ["La", 0.4395, 0.8478, 0.8114], ["O", 0.7875, 0.9167, 0.7785], ["Si", 0.1651, 0.6483, 0.9516], ["Si", 0.6416, 0.7726, 0.767], ["La", 0.7781, 0.3062, 0.9287], ["O", 0.0356, 0.6764, 0.6702], ["O", 0.8419, 0.6656, 0.6173], ["O", 0.6148, 0.8659, 0.6143], ["Si", 0.1571, 0.2065, 0.8073], ["O", 0.9205, 0.2156, 0.7184], ["O", 0.1736, 0.7991, 0.6167], ["La", 0.0161, 0.1934, 0.6551], ["O", 0.1836, 0.7993, 0.9625], ["O", 0.4778, 0.5117, 0.9629], ["La", 0.318, 0.5268, 0.7716], ["O", 0.2496, 0.5755, 0.7283], ["O", 0.7027, 0.3997, 0.9625], ["O", 0.283, 0.6199, 0.9667], ["N", 0.5488, 0.5064, 0.6241], ["N", 0.265, 0.2673, 0.6705], ["La", 0.8673, 0.6536, 0.8702], ["La", 0.225, 0.1269, 0.865], ["O", 0.9002, 0.4301, 0.837], ["Si", 0.1311, 0.5585, 0.8912], ["O", 0.962, 0.9925, 0.6202], ["O", 0.1031, 0.8852, 0.8748], ["O", 0.1768, 0.2945, 0.9621], ["Si", 0.2618, 0.9846, 0.8056], ["O", 0.5073, 0.0705, 0.6162], ["La", 0.9766, 0.2857, 0.8552], ["O", 0.99, 0.4453, 0.7666], ["La", 0.3146, 0.4813, 0.9287], ["O", 0.543, 0.7647, 0.8427], ["La", 0.0378, 0.5346, 0.6341], ["N", 0.9217, 0.8441, 0.6768], ["O", 0.1152, 0.6599, 0.8676], ["La", 0.4296, 0.8744, 0.643], ["N", 0.8835, 0.7368, 0.8171], ["Si", 0.5412, 0.3508, 0.8945], ["O", 0.4761, 0.2867, 0.8642], ["N", 0.6984, 0.8524, 0.9567], ["La", 0.9126, 0.9497, 0.9114], ["La", 0.9921, 0.8533, 0.7676], ["O", 0.178, 0.1459, 0.918], ["O", 0.7249, 0.112, 0.8511], ["La", 0.045, 0.6107, 0.8095], ["La", 0.7323, 0.1951, 0.694], ["O", 0.8946, 0.6451, 0.7158], ["O", 0.2207, 0.4881, 0.8787], ["N", 0.784, 0.5038, 0.7826], ["N", 0.7362, 0.2222, 0.7833], ["Si", 0.733, 0.5964, 0.8043], ["O", 0.9938, 0.1718, 0.8136], ["N", 0.6603, 0.7461, 0.732], ["O", 0.975, 0.4232, 0.8975], ["N", 0.3705, 0.9225, 0.8808], ["La", 0.4457, 0.2217, 0.6464], ["La", 0.0191, 0.4935, 0.7165], ["Si", 0.2175, 0.8382, 0.8635], ["O", 0.2769, 0.133, 0.6161], ["O", 0.8178, 0.151, 0.9626], ["O", 0.3067, 0.1413, 0.9635], ["Si", 0.7101, 0.5293, 0.632], ["La", 0.6574, 0.5117, 0.7387], ["N", 0.1501, 0.0507, 0.8112], ["Si", 0.6856, 0.997, 0.9493], ["N", 0.4383, 0.0913, 0.8051]]}, "definitions": "The barrier for holes is the channel's valence edge less the insulator's, and that for electrons is the insulator's conduction edge less the channel's. By our own rule, the glass's valence edge passes over one filled level for every 20 anions, which in oxides usually puts it 0.2 to 0.7 eV under the highest, and with nitrogen can put it further. Its conduction edge passes over up to as many empty levels that are spread over fewer than ten atoms.", "run_times": ["r²SCAN and HSE06 on the channel's crystal (4 atoms): 11 s on 16 vCPUs (Intel Xeon).", "melt, quench and vibrations of the glass with PET-MAD, 6 runs (97 atoms): 1,858 to 2,041 s each on 4 vCPUs (AMD EPYC).", "r²SCAN relaxation of the glass in the DFT code, 6 runs (97 atoms): 302 to 927 s each on 16 vCPUs (Intel Xeon).", "levels of the glass in the DFT code, once with HSE06 and twice with dielectric-dependent PBE0, 6 runs (97 atoms): 361 to 512 s each on 16 vCPUs (Intel Xeon).", "melt and quench of the insulator on the channel with PET-MAD, 10 runs (283 atoms): 1,113 to 5,206 s each on 16 vCPUs (AMD EPYC).", "r²SCAN relaxation of the stack in the DFT code, 10 runs (373 atoms): 660 to 1,631 s each on 16 vCPUs (Intel Xeon)."]}